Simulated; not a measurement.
{"formula": "SrRu4P3", "space_group": "P4/mmm", "property": "Bader charges", "method": {"name": "r²SCAN, with Bader's analysis of the density", "program": "our DFT code", "known_error": "In our tests on over 100 crystals, our DFT code's and VASP's mean charges of an element differed by 0.01 e in the median, and by about 0.3 e at most, in perchlorates, where our DFT code's match a calculation with all the electrons."}, "notes": ["Sites are numbered by element in the order of the structure's list, and are given only where an element's atoms differ by 0.05 e or more.", "A Bader charge is not an oxidation state: in a salt it's usually smaller, and in an alloy it also counts how the atoms share the space.", "Our own script averages the atoms' charges, and gives any maximum of the density on a bond between two like atoms of a non-metal or metalloid to those atoms.", "Electrons between the atoms, as in an electride, count as an atom's unless the density has a maximum there."], "values": {"mean_charges_e": {"Sr": 1.42, "Ru": -0.05, "P": -0.41}, "charges_of_unlike_sites_e": {"P1": -0.22, "P2": -0.5}, "mean_basin_volumes_Å3": {"Sr": 18.3, "Ru": 16.1, "P": 16.8}}, "structure": {"cell": {"a": 3.991, "c": 8.352}, "sites": [["Sr", "1a", 0, 0, 0], ["Ru", "4i", 0, 0.5, 0.3352], ["P", "1b", 0, 0, 0.5], ["P", "2h", 0.5, 0.5, 0.2035]], "relaxed_in": "r²SCAN", "starting_structure": "a calculated one from the Alexandria database"}, "ground_state": {"method": "r²SCAN", "program": "our DFT code", "energy_above_hull_meV_per_atom": 69, "magnetic_order": "none"}, "run_times": {"this_property": ["Our DFT code, r²SCAN single point with Bader charges (8 atoms, 648 k-points): 25 s on 4 vCPUs (AMD EPYC)."]}}